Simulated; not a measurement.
{"formula": "La2Mg2Ru", "space_group": "C2/c", "property": "optical response and colour of a metal", "method": {"name": "r²SCAN", "program": "dft", "known_error": "In our tests on 21 metals, its reflectance near 633 nm missed the measured one by 4 percentage points in the median, but by 19 to 28 in copper, TiN and AuAl₂, and in an earlier test by 38 in VN."}, "notes": ["The spectrum is that of independent particles, without local fields or spin–orbit coupling. The free electrons' damping isn't calculated, but taken as 0.1 eV. The transitions between bands are smeared by 0.1 eV, and their lifetimes, which would smooth peaks and dips, are left out.", "A reflectance is a flat surface's at normal incidence, and the colour is that of its mirror reflection in daylight. They and ε are means over polarisations. The film is free-standing and has that mean ε, and the sunlight is AM1.5G. The sphere is far smaller than the wavelength, and a value for a range is a mean over photon energy.", "r²SCAN misplaces the f levels of La, so the transitions from or to them are unreliable.", "The lowest plasmon is taken as the first energy at which ε₁ rises through zero with an ε₂ under 2, or under 5 if that zero is sharp. The strongest peak of energy loss can lie far higher. Over 8 eV ε₁ often grazes zero, so the plasmon can be many eV wide, and another zero could have counted. Its energy hasn't been tested against measurement."], "structure": {"cell": {"a": 12.389, "b": 6.742, "c": 6.836, "beta": 111.35}, "sites": [["La", "8f", 0.1454, 0.0932, 0.0988], ["Mg", "8f", 0.0988, 0.4065, 0.471], ["Ru", "4e", 0, 0.7614, 0.25]], "relaxed_in": "r²SCAN", "starting_structure": "a calculated one from the Alexandria database"}, "values": {"unscreened_plasma_energy_of_free_electrons_eV": 2.73, "least_unscreened_plasma_energy_over_polarisations_eV": 2.25, "polarisation_of_plasmon_and_onset": "in the direction in which the crystal conducts best", "lowest_plasmon_eV": 12.42, "interband_onset_eV": null, "reflectance_percent": {"450 nm": 55, "550 nm": 53, "633 nm": 53, "650 nm": 53}, "permittivity_at_633_nm": {"ε1": -0.93, "ε2": 19}, "interband_ε2": {"0.5 eV": 80, "0.75 eV": 46, "1 eV": 32, "1.25 eV": 27, "1.5 eV": 21, "2 eV": 19, "3 eV": 12, "5 eV": 5.3}, "plasmonic_quality_−ε1/ε2_at_633_nm": 0.05, "colour_CIELAB": {"L*": 78, "a*": 0, "b*": -2, "C*": 2}, "sunlight_absorbed_by_an_opaque_piece_percent": 41, "daylight_through_a_10_nm_film_percent": 25, "width_of_hyperbolic_range_eV": 0.0, "absorption_of_a_small_sphere_in_water_um2_per_um3": {"400 to 700 nm": 17, "700 to 1350 nm": 6.2}, "mean_interband_ε2_from_800_to_2500_nm": 37}, "ground_state": {"method": "r²SCAN", "program": "dft", "energy_above_hull_meV_per_atom": 64, "magnetic_order": "none"}, "notes_on_the_results": {"notes": ["The free electrons' plasma energy is 2.73 eV (3.2 at 34° from c, 2.6 along b and 2.2 at 13° from a). The plasmon is given for light polarised in the direction in which the crystal conducts best. That polarisation's ε₁ first rises through zero at 1.81 eV, but with an ε₂ of 20 that is too damped to count as a plasmon. The lowest zero that is sharp, or has little loss, is the plasmon at 12.42 eV.", "For light polarised in the direction in which the crystal conducts best, the ε₂ of the transitions between bands is already over 1 at 0.3 eV, the lowest energy that is looked at, so no onset is given. A clear window, in which it stays under 1 just above the plasmon, is looked for only where the plasmon lies under 5 eV.", "At 633 nm, by axis, ε is −2.9 + 19i along b, −1.2 + 20i at 49° from a and 1.3 + 18i at 28° from c. Depending on the polarisation, the reflectance runs from 49 to 56%, a contrast of 7 points.", "The absorption of a small sphere of it in water has no strong, clear peak between 0.5 and 5 eV, but rises to 104 μm² per μm³ by 5 eV. The sphere's plasmon needs ε₁ near −3.5 and a small ε₂.", "From 1.51 eV to 2.54 eV, ε₁ is negative for one polarisation and positive for another, and that is the widest of several such stretches. But to count as hyperbolic it has to be larger in size than ε₂ in both, and no such range is 0.05 eV wide. Within that stretch it comes nearest at 1.73 eV, where ε is −2.8 + 17i at 52° from a and 2.7 + 17i at 31° from c."]}, "run_times": {"this_property": ["r²SCAN single point with independent-particle optics (10 atoms, 245 k-points, 191 bands, k·p interpolation between the k-points): 61 s on 16 vCPUs (AMD EPYC)."]}}